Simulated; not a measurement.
{"formula": "Ba3MgTa2O9", "space_group": "P-3m1", "property": "a U for most anions' p and metals' d shells, and the gap", "method": {"name": "ACBN0, starting from the crystal as relaxed in r²SCAN", "program": "Octopus 16.4; Quantum ESPRESSO 7.5", "run_in": "PBEsol+U by ACBN0", "as_run": ["Octopus calculated a U, less its J, for each shell below, from its own orbitals and occupations by ACBN0, self-consistently in PBEsol, without spin or spin–orbit coupling and with no atom moved."], "by_quantity": ["band gap: PBEsol with ACBN0's U's"], "in_general": "ACBN0 gives most anions' p shells and most metals' filled or filling d shells a U, from their Hartree–Fock energy, self-consistently in PBEsol without spin–orbit coupling. Its orbitals aren't orthogonalised, which can change gaps by 1 eV. A magnet starts from its ground state's order, and its orbitals' states aren't searched. On 67 crystals, four magnetic, our tests missed measured gaps by 0.5 eV on average, and by up to 2.4. Octopus calculates the U's and the bands, and Quantum ESPRESSO checks the gap with the same U's. Our own scripts read the gaps from them."}, "notes": ["Octopus calculated a U, less its J, for each shell below, from its own orbitals and occupations by ACBN0, self-consistently in PBEsol, without spin or spin–orbit coupling and with no atom moved.", "The band edges were sought on the k-mesh, and at the ground state's own edges and nearest valleys."], "values": {"band_gap_by_ACBN0_in_eV": 4.66, "mean_U_of_the_most_electronegative_anion's_p_shell_by_ACBN0_in_eV": 7.4}, "structure": {"cell": {"a": 5.781, "c": 7.102}, "sites": [["Ba", "1a", 0, 0, 0], ["Ba", "2d", "1/3", "2/3", 0.3363], ["Mg", "1b", 0, 0, 0.5], ["Ta", "2d", "1/3", "2/3", 0.823], ["O", "3e", 0.5, 0, 0], ["O", "6i", 0.1719, 0.8281, 0.6752]], "relaxed_in": "r²SCAN", "starting_structure": "a measured one from the Crystallography Open Database"}, "notes_on_the_results": {"notes": ["Hubbard U: Ta 5d 0.49, O1 2p 7.34 and O2 2p 7.38 eV. No other shell gets one. A state counts towards a U by its share on that shell, so the U is smaller, often by half, where the shell's band mixes with another.", "Band gap: those U's give 4.66 eV (Quantum ESPRESSO, which checks it, gives 4.74 eV). It is indirect, and the least direct one is 4.79 eV. In plain PBEsol, on the same structure, the gap is 3.32 eV."]}, "run_times": {"this_calculation": ["Octopus, PBEsol ACBN0 self-consistent DFT+U ground state with a second run without U (15 atoms, 32 k-points, 34×34×42 real-space grid): 13 min on 16 vCPUs (AMD EPYC)."]}}